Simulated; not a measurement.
{"formula": "TiPdCuAu", "space_group": "I-4m2", "property": "plasma frequency and Fermi velocity", "method": {"name": "r²SCAN", "program": "The DFT code and BoltzTraP2 26.3.1", "known_error": "In our tests on 28 metals, its plasma frequencies missed the measured ones by 13% in the median and were mostly too high, most of all in the magnets Fe and FeSn, at 1.7 and 2.6 times the measured."}, "notes": ["BoltzTraP2 interpolated the bands from 301 irreducible k-points. The sums over the Fermi surface are at 300 K, without spin–orbit coupling. The plasma frequency is Drude's, unscreened. All electrons are taken to have one mean free path λ, which isn't calculated. Correlations that make electrons heavier are left out.", "These are the figures of the magnetic order that is given, and can change much with that order.", "The remaining notes are on the crystal's structure and ground state.", "r²SCAN can give a metal moments that are too large, or that the real one lacks, and can choose the wrong order."], "caution": "The crystal's structure or ground state is in some doubt; see the notes after the results.", "values": {"plasma_frequency_eV": 4.06, "rms_fermi_velocity_1e5_m_per_s": 4.4, "resistivity_times_mean_free_path_1e-16_ohm_m2": 14.9, "lowest_plasma_frequency_eV": 2.64, "highest_plasma_frequency_eV": 4.6, "resistivity_times_mean_free_path_along_best_axis_1e-16_ohm_m2": 11.5, "resistivity_times_mean_free_path_along_worst_axis_1e-16_ohm_m2": 37.7, "spin_polarisation_of_current_percent": -3}, "structure": {"cell": {"a": 3.797, "c": 8.218}, "sites": [["Ti", "2a", 0, 0, 0], ["Pd", "2b", 0, 0, 0.5], ["Cu", "2c", 0, 0.5, 0.25], ["Au", "2d", 0, 0.5, 0.75]], "relaxed_in": "r²SCAN", "starting_structure": "a calculated one from the Alexandria database"}, "ground_state": {"method": "r²SCAN", "program": "dft", "energy_above_hull_meV_per_atom": 84, "magnetic_order": "ferromagnetic", "kind_of_order_is_decided_in_this_method": false}, "notes_on_the_results": {"notes": ["The plasma frequency is 4.60 eV in the ab plane and 2.64 along c, with a root mean square of 4.06.", "The resistivity times λ is 11.5 × 10⁻¹⁶ Ω m² in the ab plane and 37.7 along c, with a harmonic mean of 14.9.", "The mean plasma frequency is 2.82 eV for the majority spin and 2.92 eV for the minority spin, which add in squares. In these sums the two spins have 0.31 and 0.17 states per eV and atom, with root-mean-square velocities of 3.80 and 5.32 × 10⁵ m/s. With one relaxation time, the current's spin polarisation is 3%, in favour of the minority spin.", "The remaining notes are on the crystal's structure and ground state.", "The magnetic order is undecided, since the lowest states are too close to rank with confidence."]}, "run_times": {"this_property": ["r²SCAN single point with band energies, 3 runs (4 atoms, 3,888 k-points, spin-polarised): from 15 s (bands at 114 k-points) to 19 s (bands at 320 k-points) on 16 vCPUs (AMD EPYC), summing to 51 s.", "BoltzTraP2, band interpolation and Boltzmann transport, 2 runs (4 atoms, 7 bands): 13 s (114 irreducible k-points) and 13 s (301 irreducible k-points) on 4 vCPUs (AMD EPYC).", "Together these used 15 vCPU-minutes."]}}